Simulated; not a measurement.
{"step": "Mo(CH3)* → Mo* + CH3*", "face": "Mo(321)", "about": "Part of a network of reactions for the thermal atomic layer deposition of Mo on itself. The slab was cut from the crystal at rev-vdW-DF2's lattice (a = 3.149 Å), and is 8.2 Å thick, with its lowest 45% of atoms held. It has narrow (110) terraces, between close-packed steps. In rev-vdW-DF2's tests of this slab with Cl, CO and an adatom, a finer k-mesh than the energies' moved an energy of adsorption by up to 0.02 eV (0.9%), a wider cell (where the site was the same) by 0.010 eV (0.5%), and more held layers by 0.007 eV (0.4%), where the percentages are of those energies' mean size.", "method": "Plane-wave PAW DFT in our DFT code. rev-vdW-DF2 made the structures and vibrations, from starts that learned potentials proposed, and r²SCAN+rVV10, optB88-vdW and RPBE are single points on those structures. optB88-vdW is close kin to rev-vdW-DF2, so their agreement shows little, and RPBE has no dispersion, so it binds large fragments too weakly. A star marks what is adsorbed. Each fragment is alone in its cell on a clean face, where a film that grows is crowded and rough. Energies are electronic, with no zero-point energy unless they say so. The slab is Mo66, with its lowest 30 atoms held, in a cell of 1.11 nm² by 25 Å, with a dipole correction. Its k-mesh is 2×2 shifted for structures and 3×3 for energies, which are extrapolated from a Gaussian smearing of 0.2 eV. Each energy had a search for lower electronic states. rev-vdW-DF2's also tested for a magnet, and the other methods have spin only where it found one. Wavenumbers are with the slab held still, so by the reduced mass the stretch of a bond to one of its atoms is too low, by up to about half where that atom is much the lighter. Reactants and products are each at their lowest found, and apart, from runs that aren't among those timed here. Atoms count as bonded within 1.22 times the sum of their covalent radii plus 0.1 Å, and hollows of different stacking aren't told apart.", "search": "The learned potential PET-MAD began 18 scans and 40 guesses with the bonds half made, and refined the lowest, which it also tried at 24 other places. Another learned potential climbed from 32 copies of the lowest tops. DFT tried 3 of the lowest paths, and a lower one may exist. Moves between sites and conformers are taken to be faster than the step. One calculator jumped between all these structures, which is the likely cause of any warning on its trajectory's energy.", "known_errors": ["Against 15 barriers of small molecules on Ru, Rh, Ir and NiAl, derived from measurements (three are those of functionals that match molecular beams, one of them RPBE), the mean absolute error was 0.41 eV (46% of the mean size) in rev-vdW-DF2, 0.50 (55%) in r²SCAN+rVV10, 0.35 (39%) in optB88-vdW and 0.16 (18%) in RPBE. On average rev-vdW-DF2 put the 7 from the gas 0.56 eV (77%) too low, the 5 splittings on the surface 0.29 eV (31%) too low and the 3 recombinations 0.28 eV (22%) too high. In rev-vdW-DF2, 29 differences between them of over 0.2 eV (0.87 on average) were 58% off, and 86% had the right sign. So rev-vdW-DF2 missed our pass mark (0.2 eV and 25%, with differences under 50% off and 85% right in sign). RPBE met it. Trends between faces are barely tested. No measured case had a halogen, a precursor or a large ligand, or was on Mo or a silicide.", "In all 26 whole reactions that were checked against tabulated enthalpies (of metal halides, carbonyls and RuO₄), all four methods put the way from the gaseous precursor to the film too far uphill, by a mean 1.6 to 1.9 eV a molecule (47% to 57% of the mean size). Their spread doesn't show this error, and how it's shared among the steps is unknown.", "A random 162 steps were searched again on PET-MAD alone, about three times as hard and from another seed. In rev-vdW-DF2 its top was over 0.1 eV lower (about 14% of a typical barrier) in 24, and that much higher in 11. Only 10 of the lower ones were converged saddles that lead to the products, and those were at most 0.5 eV lower.", "As a test of the program alone, VASP made r²SCAN+rVV10 single points on the same structures for 1099 steps of smaller fragments without spin. Its barriers differed from our DFT code's by a mean 0.004 eV (0.6% of their mean size), and by at most 0.03."], "outcome": "On the lowest proposed path DFT found no saddle, and its start relaxed straight to the products. The top is no stationary point: DFT relaxed it with its reacting coordinates held where PET-MAD's path was highest, and with springs on any other bond within the adsorbate that was about to part.", "reaction_energy_eV": {"rev-vdW-DF2": -0.16, "r²SCAN+rVV10": -0.15, "optB88-vdW": -0.19, "RPBE": -0.23, "range": "0.08 eV, 44% of their mean size (0.04 eV without RPBE)", "signs": "agree"}, "in_rev-vdW-DF2": {"apart": {"Mo(CH3)*": "Mo to 6 Mo; C to 2 Mo", "Mo*": "Mo to 6 Mo", "CH3*": "C to 2 Mo"}, "along_the_path": {"top": {"eV_against_the_top_on_the_structures_mesh": 0.0, "parting_Mo1–C2_Å": 3.03, "bonded": "Mo to 6 Mo; C to 2 Mo; H to 1 Mo"}, "after": {"eV_against_the_top_on_the_structures_mesh": -0.13, "parting_Mo1–C2_Å": 3.85, "bonded": "Mo to 6 Mo; C to 2 Mo"}}, "at_the_top": {"bonds_to_the_slab_Å": {"Mo1–Mo(s)": [2.42, 2.52, 2.63, 2.94, 3.0, 3.12], "C2–Mo(s)": [2.25, 2.46], "H4–Mo(s)": [2.11]}, "own_bonds_Å": {"C2–H3": 1.1, "C2–H4": 1.14, "C2–H5": 1.11}, "bader_charge_e": -0.54, "bader_charges_e": {"Mo1": -0.05, "C2": -0.46, "H3": 0.03, "H4": -0.04, "H5": -0.02}, "work_function_eV": {"clean": 4.45, "with_it": 4.19}, "d_band_centre_of_the_bonded_atoms_when_clean_eV": -0.19, "largest_move_of_a_slab_atom_Å": 0.13, "wavenumbers_cm-1": "33i 97 112 193 209 255 402 550 616 1235 1300 1374 2536 2797 2959", "structure_Å": "Mo1 0.00 0.00 0.72; C2 0.33 -2.78 1.89; H3 -0.41 -3.00 2.68; H4 1.14 -3.57 2.04; H5 0.90 -1.87 2.19; Mo(s) -1.00 0.25 -1.47; Mo(s) 1.03 -1.65 -1.47; Mo(s) 1.95 0.75 -0.68; Mo(s) -0.04 2.66 -0.67; Mo(s) -2.98 -0.57 0.03; Mo(s) -0.94 -2.37 0.08; Mo(s) 0.99 -4.29 0.07"}}, "notes": ["Another path has a saddle in rev-vdW-DF2, at +0.20 eV from this top."], "run_times": ["a search for a fragment's poses with the learned potential PET-MAD (71 atoms): 122 s on 16 vCPUs (Intel Xeon).", "a search for a step's saddles with the learned potential PET-MAD (71 atoms): 549 s on 16 vCPUs (Intel Xeon).", "rev-vdW-DF2 search for a saddle and its ends in our DFT code, with the learned potential PET-MAD choosing the steps, 2 runs (71 atoms): 1,075 to 1,982 s each on 16 vCPUs (AMD EPYC, Intel Xeon).", "rev-vdW-DF2 relaxation of a slab in our DFT code (66 atoms): 29 s on 16 vCPUs (AMD EPYC).", "rev-vdW-DF2 single point on a slab in our DFT code, with a search for lower electronic states, 3 runs (66 to 71 atoms): 16 to 402 s each on 16 vCPUs (AMD EPYC).", "r²SCAN+rVV10 single point on a slab in our DFT code, with a search for lower electronic states, 2 runs (66 to 71 atoms): 117 to 229 s each on 16 vCPUs (AMD EPYC, Intel Xeon).", "optB88-vdW single point on a slab in our DFT code, with a search for lower electronic states, 2 runs (66 to 71 atoms): 36 to 72 s each on 16 vCPUs (AMD EPYC).", "RPBE single point on a slab in our DFT code, with a search for lower electronic states, 2 runs (66 to 71 atoms): 34 to 92 s each on 16 vCPUs (AMD EPYC, Intel Xeon).", "searches for saddles and their ends with a learned potential, and not DFT (71 atoms): 30 s on one shared H100.", "rev-vdW-DF2 force constants of an adsorbate by finite differences in our DFT code (71 atoms): 1,095 s on 16 vCPUs (Intel Xeon)."]}